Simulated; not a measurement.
{"formula": "BaMnS3", "space_group": "Pnma", "property": "orbital make-up of the electronic states", "method": {"name": "r²SCAN, with Löwdin's projections of the states", "program": "our DFT code", "known_error": "In our tests on 61 crystals, our DFT code and VASP agreed within 0.05 eV on a centre and 1 point on a share nine times in ten, but another choice of orbitals often changes a share by 10 to 60% of itself, and typically moves a centre by 0.1 eV, or by 0.3 for an early metal's d and 0.7 for a metal's p."}, "notes": ["Our DFT code projects the states on free atoms' orbitals, made orthogonal by Löwdin's method, and our own script averages over energy, so counts and shares are approximate.", "A shell's centre is the mean energy of the middle 80% of its filled states, over all its element's atoms, and its marks are the means around their 10% and 90% points. Its count includes its share of the bonds, so a formally empty shell has one too.", "Energies are from the valence-band top, and states are counted down to −12 eV, or −17 for Ba 5p and S 3p. A shell may have gaps between its marks, so its centre is a mean and needn't be a level. Weight in a distant band can pull a mark far out, and the centre too.", "The shares of the highest filled and the lowest empty state are means over any states that are degenerate with them. Those within 0.3 eV can differ, since a flatter band nearby can outweigh that state.", "The rest of the states lies in shells that aren't named, such as most elements' outer s, or in no orbital, as between the atoms. Most metals' empty p shells aren't projected on, so their neighbours' counts and shares take in part of that weight.", "The empty d shell of Ba is projected on for the shares, and not for the counts.", "The d shell of Ba is wide enough to take in part of the neighbours' states, so its weight in the filled states can be too high.", "These states are calculated without spin–orbit coupling, which would split Ba 5p.", "The remaining notes are on the crystal's structure and ground state.", "r²SCAN can choose the wrong magnetic order, or give one to a crystal that really has none."], "caution": "The crystal's structure or ground state is in some doubt; see the notes after the results.", "structure": {"cell": {"a": 5.861, "b": 6.699, "c": 11.489}, "sites": [["Ba", "4c", 0.2414, 0.25, 0.0855], ["Mn", "4c", 0.0651, 0.25, 0.7502], ["S", "4c", 0.32, 0.25, 0.5905], ["S", "8d", 0.1811, 0.5131, 0.3308]], "relaxed_in": "r²SCAN", "starting_structure": "a calculated one from the Open Quantum Materials Database"}, "values": {"filled_shells": {"Ba 5p": {"electrons_per_atom": 6.0, "centre_eV": -12.6, "lower_mark_eV": -13.3, "upper_mark_eV": -11.8}, "Mn 3d": {"electrons_per_atom": 5.3, "centre_eV": -3.43, "lower_mark_eV": -4.8, "upper_mark_eV": -1.8}, "S 3p": {"electrons_per_atom": 4.9, "centre_eV": -2.55, "lower_mark_eV": -4.7, "upper_mark_eV": -0.6}}, "shares_within_0.3_eV_of_the_valence_band_top_percent": {"S 3p": 94, "Ba 5d": 2, "Mn 3d": 1, "the rest": 2}, "shares_within_0.3_eV_of_the_conduction_band_bottom_percent": {"Mn 3d": 44, "S 3p": 42, "Ba 5d": 9, "the rest": 5}, "shares_of_the_highest_filled_state_percent": {"S 3p": 96, "Ba 5d": 2, "the rest": 1}, "shares_of_the_lowest_empty_state_percent": {"Mn 3d": 44, "S 3p": 38, "Ba 5d": 15, "the rest": 4}}, "ground_state": {"method": "r²SCAN", "program": "our DFT code", "energy_above_hull_meV_per_atom": 0, "magnetic_order": "antiferromagnetic"}, "notes_on_the_results": {"notes": ["The highest energy at which Ba 5p holds most of the states is −12.27 eV, with no empty range between that and the next filled states.", "The remaining notes are on the crystal's structure and ground state.", "Without a U, the gap in r²SCAN of a compound with moments on an open d shell can be several times too narrow."]}, "run_times": {"this_property": ["Our DFT code, r²SCAN single point with density of states, 2 runs (40 atoms, 45 k-points, 250-point k-mesh for the density of states, spin-polarised): 5.5 to 5.8 min each on 16 vCPUs (AMD EPYC).", "Of these, the runs added for the analysis of the shells (methods run: r²SCAN) used 93 vCPU-minutes.", "Of these, the runs added for the analysis of the band edges (methods run: r²SCAN) used 88 vCPU-minutes.", "A calculation may also rest on runs that weren't added for it."]}}